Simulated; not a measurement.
{"formula": "Cu2ZnGeSe4", "space_group": "I-42m", "property": "point defect", "of": {"defect": "Cu vacancy"}, "method": {"name": "HSE06 supercell at one k-point, with the atoms relaxed from where r²SCAN left them after a search in PBEsol, and corrected for its size, with r²SCAN's changes of energy in a larger supercell of 128 atoms", "program": "VASP 6.6.1, with our DFT code for the band gap and the permittivities, and pydefect 0.10.1 for the correction", "known_error": "This sort of defect wasn't checked systematically, but donors' levels deeper than 0.1 eV were 0.3 eV from measured ones on average, and anion vacancies' 0.5 eV; those tests had no larger supercell, no relaxation in the hybrid and no host whose gap r²SCAN closes."}, "notes": ["A shallow level's depth isn't the hybrid's own, since the model takes its mass and permittivity from the study in r²SCAN.", "The remaining notes are on the crystal's structure and ground state.", "Another structure of this formula, one from our own calculations in space group I-4, lies 5 meV per atom below the crystal.", "r²SCAN puts Cu's and Ag's filled d levels too high, so such a compound's gap is typically 0.6 to 1.1 eV too narrow, and can close."], "caution": "Some of these results are doubtful; see the notes after them.", "values": {"host_band_gap_eV": 0.93, "stable_charges": [0, -1], "transition_levels": [{"charges": "0/-1", "above_valence_band_eV": 0.04, "below_conduction_band_eV": 0.89, "kind": "shallow acceptor"}]}, "structure": {"cell": {"a": 5.58, "c": 11.187}, "sites": [["Cu", "4d", 0, 0.5, 0.25], ["Zn", "2a", 0, 0, 0], ["Ge", "2b", 0, 0, 0.5], ["Se", "8i", 0.2451, 0.2451, 0.3709]], "relaxed_in": "r²SCAN", "starting_structure": "a calculated one from the Materials Project"}, "ground_state": {"method": "r²SCAN", "program": "our DFT code", "energy_above_hull_meV_per_atom": 8, "magnetic_order": "none"}, "notes_on_the_results": {"notes": ["Charges from +1 to −1 were calculated, in a supercell of 48 atoms whose images lie 10.4 Å apart. There, at one mean-value k-point, away from Γ, VASP relaxed six defect structures with PBEsol, and then, with r²SCAN, the best at each charge that the defect held. A relaxation stops, often at its first step in the second functional, once it is predicted to gain under 4 meV more in the first or 8 meV in the second, and that gain is counted. One that runs out of steps may have up to 50 meV left. The size correction (after Kumagai and Oba) uses a static permittivity of 12.8 to 13.3 by axis, from our DFT code's perturbation theory with r²SCAN. That functional gives this crystal a direct gap of only 0.09 eV, so the permittivity is a rough one, from a coarse k-mesh that avoids the points of high symmetry.", "VASP then relaxed the perfect cell and two of the defect's structures in HSE06, on the same lattice. The perfect cell's atoms moved by up to 0.04 Å, which gained 0.13 eV, and the defect's structures were given the same moves beforehand. The valence-band top is the perfect cell's highest level, moved by r²SCAN's step from its k-point to the true top. The gap of 0.93 eV is HSE06's by our DFT code on r²SCAN's structure, plus the 0.13 eV by which relaxing widened it at the cell's k-point.", "With r²SCAN, VASP also relaxed the states that are stable or nearly so in a larger supercell, of 128 atoms whose images lie 15.8 Å apart, and corrected them likewise. That changed their energies by −0.01 eV at −1. HSE06 wasn't run in that cell, and its energies at those charges are given the same changes.", "As the Fermi level rises through the gap, the defect's charge goes from 0 to −1. (0/−1) is shallow: no deeper state of its hole was found, and a hydrogen-like model with a calculated band mass of 0.5 free-electron masses binds it by roughly 0.04 eV. No positive state was found to be stable in the gap.", "Counting from the valence-band top, the study from r²SCAN's energies, in HSE06's gap of 0.80 eV on r²SCAN's structure, has (0/−1) shallow, about 0.04 eV from the valence-band top by a hydrogen-like model.", "At a charge of −1, its 4 nearest Se (at first 2.41 Å away) move about 0.15 Å inwards.", "In HSE06 some of the charge is in a band at a charge of 0, so that state is left out.", "The defect's own relaxation in HSE06 gained 0.01 eV at −1.", "These further numbers aren't settled. A state at a charge of 0 isn't counted, since some of the charge is in a band. If it is counted, then by HSE06's own states, at 0 and −1, (0/−1) lies 0.05 eV inside the valence band. The energy of so spread a hole depends on the cell. At its one k-point, the perfect crystal's highest filled level lies 0.31 eV below the valence-band top, and the hole gains up to 0.13 eV by exchange with itself."]}, "run_times": {"this_property": ["Our DFT code, r²SCAN single point (8 atoms, 75 k-points): 7 s on 4 vCPUs (AMD EPYC).", "Our DFT code, HSE06 single point with band energies, 2 runs (8 atoms, 5×5×5 k-mesh): 74 s (bands at 2 k-points) and 80 s (bands at 3 k-points) on 16 vCPUs (AMD EPYC).", "Our DFT code, HSE06 single point (8 atoms, 5×5×5 k-mesh): 39 s on 16 vCPUs (AMD EPYC).", "Our DFT code, r²SCAN single point with band energies (8 atoms, 147 k-points, bands at 4 k-points): 9 s on 4 vCPUs (AMD EPYC).", "Our DFT code, r²SCAN DFPT permittivity and Born charges with their ground state (8 atoms, 75 k-points): 11 min on 4 vCPUs (AMD EPYC).", "Our DFT code, r²SCAN DFPT Γ-point phonons with their ground state (8 atoms, 75 k-points): 12 min on 16 vCPUs (AMD EPYC).", "pydefect, finite-size charge corrections, 7 runs: 2 to 3 s each on 4 vCPUs (AMD EPYC), summing to 18 s.", "Its runs, timed or not, include those on the perfect crystal, and the semilocal search for the defect's structures."]}}